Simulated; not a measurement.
{"formula": "LiZnSb", "space_group": "F-43m", "property": "lattice thermal conductivity", "of": {"temperature_K": 600}, "method": {"name": "the phonons' Boltzmann equation with three-phonon, four-phonon and isotope scattering, and wave-like tunnelling between branches, on forces from r²SCAN", "program": "The DFT code, phono3py 4.13 and FourPhonon 1.3, with our own scripts for the force constants", "known_error": "In our tests near 300 K, some in PBEsol, crystals that were too anharmonic for this method or had imaginary modes came out at 0.3 to 4 times the measured value."}, "notes": ["The crystal is taken as perfectly ordered, and any mixing of its elements on one kind of site, as in a solid solution, would usually lower the conductivity, and greatly if their masses differ widely.", "Wavevectors q are in the reciprocal axes of the conventional cell.", "The values leave out spin–orbit coupling.", "The remaining notes are on the crystal's structure and ground state.", "The gap in r²SCAN is typically 20 to 30% too narrow, by our tests.", "With spin–orbit coupling a gap in r²SCAN is usually too narrow, so it needn't be nearer the real one than the gap without."], "caution": "Some of these results are doubtful; see the notes after them.", "values": {"conductivity_W_per_m_K": null}, "structure": {"cell": {"a": 6.344}, "sites": [["Li", "4a", 0, 0, 0], ["Zn", "4b", 0.5, 0.5, 0.5], ["Sb", "4c", 0.25, 0.25, 0.25]], "relaxed_in": "r²SCAN", "starting_structure": "a calculated one from the Materials Cloud three-dimensional crystals database, as copied in the data set Massive Atomic Diversity"}, "ground_state": {"method": "r²SCAN", "program": "dft", "energy_above_hull_meV_per_atom": 10, "magnetic_order": "none"}, "notes_on_the_results": {"notes": ["The conductivity isn't settled, since in displacements as large as thermal motion's at 600 K the cubic forces are 38.5% of the harmonic ones, and we trust force constants of the lattice at rest only up to 30%. Its phonons' widths are on average 6.2% of their frequencies. The fitted force constants give no imaginary phonon.", "The solution itself came to 2.55 W/(m K), as a mean over directions. That and the figures below may be far off, and count as no values. In our tests, crystals that were too anharmonic mostly came out at 0.4 to 0.9 times their measured conductivities, but CuI at 4 times. The force constants were fitted to the forces in 78 randomly displaced supercells, with Born charges found by perturbation theory with r²SCAN.", "The heat capacity is 1.91 MJ/(m³ K). In displacements as large as classical thermal motion's, the cubic forces are 39% of the harmonic ones. The strongest bonds set that figure, which says little of a loosely held atom. Over all the modes, most of which carry little heat, the phonons' widths are on average 6.2% of their frequencies, and would be 1.6% without four-phonon scattering. Four-phonon collisions make 24% of the scattering of those that carry the heat.", "Half of the heat is carried by phonons below 54 cm⁻¹, and nine tenths below 85, in a spectrum that reaches 328 and whose widest gap runs from 168 to 291. Half is carried by free paths of over 12 nm, in modes that hold 2.9% of the heat capacity. Half is carried by phonons that are faster than 2.2 km/s, and half by those that live longer than 5.2 ps. These medians follow whichever modes still carry the heat, so more scattering can raise them.", "By frequency, in steps of 20 cm⁻¹ from zero, the shares of the heat are 7, 22, 33, 25, 7 and 4%, with 3% above 120. By branch, counted from the lowest at each wavevector, the first 6 carry 27, 39, 31, 1, 1 and 1%, and the other 3 together 0%.", "These are the 8 modes with the largest shares of the heat on this mesh of 4,913 wavevectors, each with its number of equivalent wavevectors, its frequency, speed and lifetime, and their joint share: branch 3 at q = (2/17, 0, 0), ×6, 24 cm⁻¹, 3.9 km/s, 44 ps, 3.7%; branch 3 at q = (1/17, 1/17, 1/17), ×8, 23 cm⁻¹, 4.3 km/s, 21 ps, 3.1%; branch 3 at q = (3/17, 1/17, 1/17), ×24, 41 cm⁻¹, 3.9 km/s, 12 ps, 2.9%; branch 3 at q = (2/17, 2/17, 0), ×12, 36 cm⁻¹, 3.9 km/s, 17 ps, 2.3%; branch 1 at q = (1/17, 1/17, 1/17), ×8, 12 cm⁻¹, 2.2 km/s, 48 ps, 1.9%; branch 2 at q = (1/17, 1/17, 1/17), ×8, 12 cm⁻¹, 2.2 km/s, 48 ps, 1.9%; branch 1 at q = (2/17, 2/17, 0), ×12, 19 cm⁻¹, 2.0 km/s, 45 ps, 1.7%; branch 1 at q = (3/17, 1/17, 1/17), ×24, 25 cm⁻¹, 2.4 km/s, 15 ps, 1.5%. The modes nearest Γ also stand for the longer waves that the mesh misses, so their shares, and those of the lowest frequencies, depend on the mesh. The four-phonon rates are sampled at random, so the lifetime and share of a mode that is scattered mostly that way can be far off.", "It would be 38% higher without four-phonon scattering, 1% higher with one isotope of each element, and 2% lower by relaxation times, which treat every collision as resisting the flow. Tunnelling between modes gives 5% of it, or 0.12 W/(m K), which is left out of the shares of the heat above. Our own correction for the longest sound waves, which phono3py's mesh samples poorly, gives 6% of the conductivity. In grains of 100 nm, whose walls scatter every phonon, it is 2.10 W/(m K), or 82% as much. Of the heat in those grains, tunnelling aside, half is carried below 57 cm⁻¹ and nine tenths below 90, and the lowest three branches carry 97%. Tunnelling isn't calculated again for the mean values without four-phonon scattering, with one isotope of each element and in grains, but is held at 0.12 W/(m K).", "By the fitted force constants, the lowest optical mode at Γ is 151 cm⁻¹, with 66% of its kinetic energy on Zn and 34% on Sb; and the lowest mode of the waves that double the cell, at L, is 41 cm⁻¹, moving the atoms mostly across the wavevector, with 62% of its kinetic energy on Sb and 34% on Zn.", "At 600 K its phonons are strongly damped. Heat then also shifts their frequencies, which is left out, and can change the value by a third or more.", "A separate calculation of its harmonic spectrum, by frozen waves, found no imaginary mode at its own wavevectors.", "The remaining notes are on the crystal's structure and ground state.", "The crystal lies 10 meV per atom above another structure of this formula, one from Alexandria in space group F-43m too but with its atoms arranged differently.", "Another structure of this formula, one from the Materials Project in space group P6_3mc, lies 6 meV per atom below the crystal."]}, "run_times": {"this_property": ["Drawing of randomly displaced supercells: 1 s on 4 vCPUs (AMD EPYC).", "r²SCAN single point, 74 runs: from 12 s (18 atoms, 18 k-points) to 36 s (27 atoms, 16 k-points) on 4 vCPUs (AMD EPYC), summing to 28 min.", "r²SCAN single point, 8 runs (30 atoms): from 12 s (16 k-points) to 22 s (30 k-points) on 16 vCPUs (AMD EPYC), summing to 2.1 min.", "r²SCAN DFPT permittivity and Born charges with their ground state (3 atoms, 7×7×7 k-mesh, 10×10×10 k-mesh for the density and further k-points of its own for the field's response): 22 s on 4 vCPUs (AMD EPYC).", "phono3py and FourPhonon, phonon Boltzmann transport with three-phonon scattering and randomly sampled four-phonon processes, after a fit of force constants to given forces (3 atoms, 4,913 three-phonon q-points): 78 s on 16 vCPUs (Intel Xeon).", "Together these used 2.8 vCPU-hours."]}}